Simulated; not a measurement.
{"formula": "Li8Nb2O9", "space_group": "P-1", "property": "point defect", "of": {"defect": "Nb on Li's site", "site": ["Li", "2i", 0.2856, 0.6274, 0.0498]}, "method": {"name": "r²SCAN supercell at one k-point, searched from several starting structures in PBEsol, relaxed in VASP, given its energies by single points in our DFT code, corrected for its size, and set against HSE06's band edges", "program": "VASP 6.6.1 for the supercells' structures, with our DFT code for their energies, our DFT code for the band edges and the permittivity, and pydefect 0.10.1 for the correction", "known_error": "This sort of defect wasn't checked systematically, but donors' levels deeper than 0.1 eV were 0.4 eV from measured ones on average, and anion vacancies' 0.6 eV; formation energies were 0.5 eV off for Schottky and Frenkel pairs, nearly all in halides, and a like calculation of neutral oxygen vacancies was 0.8 eV off. All those tests but the oxygen vacancies' had VASP's energies for the supercells, and not our DFT code's. The cells weren't relaxed again in our DFT code, which would usually change the energies only slightly. A capture's relaxation and emission peak are more sensitive to that."}, "notes": ["Charges from +4 to −2 were calculated, in a supercell of 152 atoms whose images lie 8.8 Å apart. There, at one mean-value k-point, away from Γ, VASP relaxed 30 defect structures with PBEsol, and then, with r²SCAN, the best at each charge that the defect held. A relaxation stops, often at its first step in the second functional, once it is predicted to gain under 4 meV more in the first or 8 meV in the second, and that gain is counted. One that runs out of steps may have up to 50 meV left. The size correction (after Kumagai and Oba) uses a static permittivity of 18 to 21 by axis. Of three sites it is on the one that is lowest at a charge of +4, by 0.98 and 2.32 eV in PBEsol. Its other charges were started only there, and on another site its levels may differ. Of the 16 sites that Li has, only three were calculated.", "The remaining notes are on the crystal's structure and ground state.", "In a wide-gap oxide of Ti, V, Nb, Ta, Mo or W, the gap in r²SCAN is typically 0 to 15% below the measured edge of absorption, by our tests."], "caution": "Some of these results are doubtful; see the notes after them.", "structure": {"cell": {"a": 5.845, "b": 8.763, "c": 15.144, "alpha": 87.15, "beta": 79.16, "gamma": 70.65}, "sites": [["Li", "2i", 0.0216, 0.1257, 0.0429], ["Li", "2i", 0.0672, 0.6216, 0.462], ["Li", "2i", 0.0913, 0.8776, 0.7368], ["Li", "2i", 0.0957, 0.4083, 0.1429], ["Li", "2i", 0.1705, 0.6239, 0.2383], ["Li", "2i", 0.1751, 0.8702, 0.5372], ["Li", "2i", 0.2056, 0.3732, 0.9605], ["Li", "2i", 0.2445, 0.909, 0.3459], ["Li", "2i", 0.2856, 0.6274, 0.0498], ["Li", "2i", 0.2897, 0.3758, 0.7625], ["Li", "2i", 0.3297, 0.1289, 0.4456], ["Li", "2i", 0.3684, 0.8394, 0.1599], ["Li", "2i", 0.416, 0.3789, 0.5235], ["Li", "2i", 0.4395, 0.8771, 0.9781], ["Li", "2i", 0.4496, 0.1246, 0.261], ["Li", "2i", 0.4741, 0.6589, 0.6483], ["Nb", "2i", 0.0065, 0.3735, 0.3498], ["Nb", "2i", 0.1413, 0.1245, 0.8565], ["Nb", "2i", 0.2426, 0.1274, 0.6385], ["Nb", "2i", 0.3924, 0.6237, 0.8553], ["O", "2i", 0.0229, 0.3555, 0.8567], ["O", "2i", 0.0367, 0.1369, 0.5546], ["O", "2i", 0.0422, 0.8739, 0.2523], ["O", "2i", 0.1005, 0.6342, 0.9404], ["O", "2i", 0.1034, 0.3764, 0.6574], ["O", "2i", 0.1302, 0.1431, 0.3436], ["O", "2i", 0.1462, 0.8877, 0.0629], ["O", "2i", 0.193, 0.6235, 0.7494], ["O", "2i", 0.2053, 0.3842, 0.4365], ["O", "2i", 0.2638, 0.8731, 0.8429], ["O", "2i", 0.2775, 0.6142, 0.5593], ["O", "2i", 0.3094, 0.3725, 0.2471], ["O", "2i", 0.3401, 0.113, 0.9437], ["O", "2i", 0.359, 0.8961, 0.643], ["O", "2i", 0.4217, 0.364, 0.0563], ["O", "2i", 0.4238, 0.1251, 0.7506], ["O", "2i", 0.4747, 0.8575, 0.441], ["O", "2i", 0.4882, 0.6059, 0.1558]], "relaxed_in": "r²SCAN", "starting_structure": "a calculated one from the Materials Project"}, "values": {"host_band_gap_eV": 4.94, "stable_charges": [4, 2, 1, 0, -1, -2], "further_charges_may_be_stable": true, "transition_levels": [{"charges": "+4/+2", "above_valence_band_eV": null, "below_conduction_band_eV": null}, {"charges": "+2/+1", "above_valence_band_eV": 4.09, "below_conduction_band_eV": 0.84}, {"charges": "+1/0", "above_valence_band_eV": 4.12, "below_conduction_band_eV": 0.82}, {"charges": "0/-1", "above_valence_band_eV": 4.71, "below_conduction_band_eV": 0.23}, {"charges": "-1/-2", "above_valence_band_eV": 4.86, "below_conduction_band_eV": 0.08}], "formation_energy_with_fermi_level_at_valence_band_top_eV": {"+4": null, "+3": -9.53, "+2": -6.26, "+1": -2.16, "0": 1.95, "-1": 6.67, "-2": 11.53}, "formation_energy_with_fermi_level_in_mid_gap_eV": null, "growth_for_these_energies": {"favours_the_defect": "most", "chemical_potentials_from_elements_at_0_K_eV": {"Nb": -0.3, "Li": -0.59}, "in_equilibrium_with": ["solid Li₂O from the Materials Project", "solid LiNbO₂ from the Materials Project"]}, "opposite_growth": {"chemical_potentials_from_elements_at_0_K_eV": {"Nb": -9.48, "Li": -2.42}, "in_equilibrium_with": ["O₂ gas at 1000 K and 1 bar", "solid Li₂O from the Materials Project"], "adds_to_formation_energy_eV": 7.34}, "unpaired_electrons": {"+4": 0, "+2": 0, "+1": 1, "0": 0, "-1": 1, "-2": 0}}, "ground_state": {"method": "r²SCAN", "program": "our DFT code", "energy_above_hull_meV_per_atom": 0, "magnetic_order": "none"}, "notes_on_the_results": {"notes": ["Aligned by the mean electrostatic potential, HSE06's valence-band top lies 0.77 eV below r²SCAN's, and its conduction-band bottom 0.33 eV above r²SCAN's, whose gap is 3.84 eV with the supercell's settings. Unless it is said below, a deep level stays put while those edges move, so its depth changes by that edge's shift.", "The formation energies and levels are from single points in our DFT code with r²SCAN, at the same k-point, on the structures that VASP relaxed: the perfect cell's and the defect's at charges of +4, +3, +2, +1, 0, −1 and −2. The elements' energies are our DFT code's too, as the chemical potentials are. The structures, the spins, the orbitals that decide which states count and the relaxation that follows a capture are VASP's. So are r²SCAN's own gap and band edges above, and the energy by which the perfect crystal traps a carrier, which therefore compares only roughly with the energies here.", "A charge between +4 and +2 may be stable too.", "At a charge of +4, it has 6 O at 1.96 to 2.07 Å, where Li had 6 O at 2.04 to 2.18 Å. At a charge of +2, it has 6 O at 2.00 to 2.21 Å, where Li had 6 O at 2.04 to 2.18 Å. At a charge of +1, with one unpaired electron and 78% of the atoms' spin on two Nb, it has 6 O at 2.04 to 2.22 Å, where Li had 6 O at 2.04 to 2.18 Å. At a charge of 0, it has 6 O at 2.07 to 2.22 Å, where Li had 6 O at 2.04 to 2.18 Å. At a charge of −1, with one unpaired electron and 79% of the atoms' spin on two Nb, it has 6 O at 2.13 to 2.23 Å, where Li had 6 O at 2.04 to 2.18 Å.", "Where Nb has a partly filled d or f shell, its levels are less sure, since r²SCAN misplaces such a shell. That near the conduction-band bottom, and at so high a charge, (−1/−2) may not lie in the gap at all, given the error of the correction for the cell's size.", "O₂ is taken as no richer than at 1000 K and 1 bar, and all else is at 0 K. With the Fermi level near enough to the valence-band top its energy is below zero, so it would form until it had pushed the Fermi level back.", "The size correction reaches 1.5 eV, so the energy at a charge of +4 is less sure. The level (0/−1) lies inside r²SCAN's own conduction band, and would leave the gap if it moved with that edge to HSE06's. The level (−1/−2) lies inside r²SCAN's own conduction band, and would leave the gap if it moved with that edge to HSE06's. By this method, the last electron at a charge of −1 and −2 is bound hardly more deeply, if at all, than one that traps itself in the perfect crystal, which gains 0.41 eV with its self-interaction avoided. So it may belong or pass to the host, and those charges may not be stable. The charges +1 and −1 are stable by 0.07 eV at most, which is within this method's error, so they may not all be stable. Its structure at a charge of −2 isn't described here, and may differ by bonds that are broken or made. Each charge's spin was chosen at a k-point that splits degenerate levels, and in PBEsol unless another came close there, so a higher one may be the true one. Only the nearest neighbours are listed, so longer bonds may be left out. In such a compound of Nb, HSE06's gap may be too wide as well as too narrow, and the levels' depths err with it. The edges' error also passes into the formation energies of charged states, and of those with a shallow or localised carrier.", "At one or more charges, the potentials at the distant atoms, on which the correction for the supercell's size is aligned, disagree among themselves. So that correction is unusually uncertain there, and the values that it's likeliest to spoil aren't given."]}, "run_times": {"this_property": ["Our DFT code, r²SCAN single point (76 atoms, 16 k-points): 25 s on 4 vCPUs (Intel Xeon 6975P-C).", "Our DFT code, HSE06 single point with band energies (76 atoms, 12 k-points, bands at 3 k-points): 5.0 min on 32 vCPUs (Intel Xeon).", "Our DFT code, r²SCAN single point with band energies (76 atoms, 30 k-points, bands at 4 k-points): 11 s on 16 vCPUs (AMD EPYC).", "Our DFT code, r²SCAN DFPT Γ-point phonons, permittivity and Born charges with their ground state (76 atoms, 16 k-points, further k-points of its own for the field's response): 13 s on one H100 GPU.", "pydefect, finite-size charge corrections, 34 runs: 2 to 5 s each on 4 vCPUs, summing to 1.7 min.", "Our DFT code, r²SCAN single point, 8 runs (152 atoms, 1 k-point): from 37 s to 5.5 min (spin-polarised, charged cell) on 4 vCPUs (Intel Xeon), summing to 24 min.", "Its runs, timed or not, include those on the perfect crystal, and any on an element, but not those behind its hull of competing phases."]}}